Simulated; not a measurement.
{"material": "amorphous SiO₂/largely crystalline HfO₂ with an oxide layer of 75% Tl and 25% Al", "family": "dipole layers between amorphous silica and largely crystalline hafnia", "design": {"dopant": "Al", "codopant": "Tl", "share": 75}, "added_cations_1e14_per_cm2": {"Al": 1.81, "Tl": 5.44}, "method": "Learned potentials made this structure. NEP89 quenched the two films, and PET-MAD relaxed them, and then, with every mass set to 25 u, melted the middle of the stack at 5000 K, held it at 3200 K for 4.5 ps, cooled it to 1400 K in 9 ps and then to 100 K, and relaxed it. r²SCAN at 500 eV (PAW, Γ point, dipole correction) then relaxed it for up to 12 steps, towards 0.12 eV/Å. Atoms tagged 0 stayed where the potentials put them, and those tagged 2 moved as one body. The undoped stacks' and crystalline oxides' values were calculated beforehand in the DFT code, with the same PAW files. A threshold shift is the vacuum step of a blank, which is the same stack with a layer of HfO₂, less this stack's.", "check_against_measurements": "This method missed its check: for six elements, differences between mean shifts were 0.32 V off, where 0.25 was allowed and predicting no change gives 0.44. That supports a large change's direction, and not its size. The other quantities are unchecked. Measured with Al alone, in other stacks: +40 mV for each 10¹⁴/cm² (Suarez-Segovia et al., IEEE Electron Device Letters), and +0.12 V for 0.56 nm of its oxide (Zheng et al., IEEE Transactions on Electron Devices, 2022). No measured shift was compared for Tl.", "limits": "There is no silicon channel, gate metal or fixed charge, and the layer was put at the interface by hand. The potentials have no explicit long-range electrostatics. PET-MAD's energies favour large dipoles more than r²SCAN's do, so it probably exaggerates differences between layers. The slab's free faces can set its gap. The melt's height is fixed by an assumed volume for each oxide, which the added thickness mostly repeats.", "note": "This is one small glass. Its step scatters from glass to glass by 0.6 to 1.2 V, depending on the layer, so only the mean of many is a prediction. A state's shares are as the DFT code divides it among the atoms, and another division would give other shares.", "zero_of_the_shifts": "The blank only adds HfO₂ to HfO₂, which should shift nothing, yet its vacuum step lies 0.26 ± 0.05 V from that of the stack with no layer, for an unknown cause. So the zero of these shifts is unsure by about that much, and those from the blank were mostly more negative than the measured ones.", "threshold_shift_of_all_cells_V": {"mean": -1.077, "standard_error": 0.091, "cells": 123, "mean_from_the_stack_with_no_layer": -0.815}, "r2SCAN": {"vacuum_step_hafnia_less_silica_eV": 1.232, "slab_gap_eV": 2.555, "highest_filled_state_shares": {"O": 0.87, "Si": 0.0, "Hf": 0.04, "Al": 0.0, "Tl": 0.08}, "lowest_empty_state_shares": {"O": 0.39, "Si": 0.05, "Hf": 0.0, "Al": 0.0, "Tl": 0.56}, "threshold_shift_V": -2.752, "largest_force_left_eV_per_angstrom": 1.122, "dopants": {"Al": {"effective_coordination_number": 3.86, "oxygen_bond_angstrom": 1.763, "share_of_its_oxygens_on_Si": 0.33, "share_of_its_oxygens_on_Hf": 0.5}, "Tl": {"effective_coordination_number": 3.92, "oxygen_bond_angstrom": 2.617, "share_of_its_oxygens_on_Si": 0.61, "share_of_its_oxygens_on_Hf": 0.46}}, "Si_O_Si_bridges": 44, "oxygens_on_one_Si": 8, "O_O_bonds": 0}, "structure_from_the_learned_potentials": {"cell_angstrom": [10.5, 10.5, 29.0], "elements": "O Si O Si O O O Si O O Si Si O O Si Si O Si O Si O O O O O O Si O O Si Si O Si O O O O O O O O O Si O Si Si Si Si O O O O O O O O Si Si O O O O Si Si O O Si O O O O Si O O Hf O Hf O O O O O O O Hf Hf O Hf O O O O O O O O O O O Hf O Hf O O O Hf Hf O Hf O Hf O O O O Hf O O O O O Hf Hf Hf O Hf O Hf O O O O O Hf Hf O Hf Hf Hf O Hf O Hf O O Al O Tl Tl O Al Tl O O Tl Tl O Tl", "tags": "10011010111001110001011000111001110010000001100101111000100010110011111012112111111111122212211122222221211122212221212122211111222121122221112211111111111111", "positions_angstrom": [[5.661, 1.03, 12.022], [8.084, 5.656, 6.537], [2.458, 1.23, 7.733], [0.676, 1.502, 11.902], [4.081, 6.016, 9.828], [4.621, 7.228, 5.442], [2.538, 3.037, 9.777], [8.967, 0.831, 7.122], [4.104, 9.922, 16.462], [5.772, 8.031, 10.284], [2.936, 3.371, 11.31], [7.81, 8.662, 6.739], [7.625, 8.585, 8.372], [8.475, 6.64, 10.635], [3.14, 6.28, 11.111], [6.622, 9.163, 9.49], [8.011, 5.58, 8.166], [2.859, 3.557, 5.704], [8.404, 7.239, 6.21], [8.142, 6.298, 12.198], [5.014, 1.647, 7.18], [8.806, 7.27, 13.272], [9.888, 2.487, 11.843], [6.356, 9.006, 6.107], [0.539, 3.223, 7.902], [4.599, 8.04, 7.906], [5.847, 2.404, 11.177], [9.255, 4.257, 10.023], [6.51, 6.411, 12.3], [5.016, 5.669, 5.856], [3.93, 6.607, 8.332], [7.267, 10.066, 10.665], [1.212, 7.394, 9.107], [2.579, 4.904, 11.719], [9.648, 1.973, 6.173], [4.716, 5.544, 7.434], [0.926, 0.781, 10.439], [10.43, 6.488, 8.89], [6.643, 5.344, 5.772], [5.637, 10.237, 8.695], [2.336, 6.854, 8.09], [2.965, 3.714, 7.316], [6.07, 1.26, 8.327], [7.297, 3.012, 11.471], [2.909, 8.897, 16.812], [10.417, 3.417, 6.383], [4.815, 8.59, 6.376], [6.734, 10.303, 12.189], [9.85, 0.458, 8.416], [9.763, 9.34, 10.854], [7.859, 0.171, 13.235], [2.051, 2.354, 12.2], [1.858, 7.15, 10.606], [3.967, 4.629, 5.109], [7.546, 1.38, 7.68], [0.984, 8.976, 8.981], [5.564, 7.64, 11.863], [3.644, 0.997, 6.591], [3.87, 9.921, 6.161], [9.304, 4.615, 6.152], [4.533, 3.264, 11.57], [1.226, 3.705, 5.401], [9.051, 5.756, 9.4], [8.807, 3.605, 11.449], [8.76, 9.914, 6.334], [3.258, 1.998, 5.345], [10.464, 10.11, 9.689], [5.879, 8.999, 12.677], [5.789, 2.199, 9.583], [8.719, 4.813, 12.521], [0.486, 0.471, 13.115], [2.073, 2.758, 8.268], [7.761, 6.053, 15.708], [3.192, 9.243, 22.069], [7.568, 4.585, 17.083], [8.467, 7.93, 20.261], [1.439, 8.129, 22.354], [8.088, 5.816, 18.74], [3.366, 8.05, 18.088], [5.025, 0.443, 19.201], [1.553, 2.62, 20.222], [5.205, 5.648, 19.627], [4.837, 2.825, 20.244], [6.54, 3.029, 18.261], [4.584, 4.12, 18.446], [3.339, 6.893, 19.684], [2.245, 7.928, 15.694], [10.19, 0.216, 23.457], [8.439, 4.313, 23.883], [4.938, 4.313, 23.891], [2.934, 5.29, 18.567], [8.441, 1.508, 23.832], [1.442, 9.567, 23.881], [9.77, 1.02, 15.699], [9.247, 3.315, 17.7], [8.379, 2.709, 20.293], [10.189, 9.243, 22.068], [8.438, 9.565, 23.883], [4.939, 6.756, 23.834], [3.191, 5.463, 23.459], [10.187, 1.466, 21.873], [3.192, 0.212, 23.46], [1.436, 6.757, 23.826], [10.395, 7.868, 18.008], [1.436, 1.509, 23.83], [9.484, 10.333, 14.284], [9.981, 6.65, 19.621], [2.184, 10.332, 19.646], [6.69, 0.214, 23.46], [3.192, 3.993, 22.068], [8.438, 2.878, 22.357], [10.153, 0.959, 18.575], [6.686, 3.994, 22.07], [3.191, 1.466, 21.877], [4.94, 9.564, 23.887], [0.562, 9.714, 18.91], [6.684, 6.717, 21.878], [5.536, 4.872, 16.855], [6.687, 9.245, 22.067], [7.644, 3.002, 15.785], [10.189, 6.716, 21.873], [8.438, 8.129, 22.357], [6.688, 5.462, 23.461], [3.222, 1.484, 19.714], [4.942, 8.052, 20.299], [6.602, 1.736, 19.767], [3.399, 2.479, 17.974], [5.867, 9.962, 17.616], [1.442, 4.315, 23.883], [3.191, 6.716, 21.876], [4.943, 1.507, 23.836], [6.423, 8.126, 17.924], [8.441, 6.754, 23.827], [10.18, 2.889, 19.479], [6.67, 7.071, 19.622], [10.191, 3.991, 22.068], [4.94, 8.126, 22.358], [1.441, 2.878, 22.356], [10.19, 5.463, 23.456], [1.321, 7.76, 20.16], [8.391, 1.553, 17.014], [1.45, 9.705, 17.1], [4.939, 2.876, 22.36], [6.688, 1.468, 21.876], [9.677, 8.64, 15.33], [9.067, 6.901, 15.001], [0.147, 4.857, 19.34], [0.685, 8.236, 12.619], [1.228, 4.524, 16.776], [6.875, 0.37, 16.137], [0.558, 7.889, 16.314], [5.596, 2.224, 15.047], [0.061, 6.322, 15.655], [7.526, 0.42, 18.578], [5.394, 6.925, 15.58], [3.301, 10.154, 10.18], [4.014, 7.195, 12.118], [2.34, 1.539, 15.88]]}, "structure_after_r2SCAN": {"cell_angstrom": [10.5, 10.5, 29.0], "elements": "O Si O Si O O O Si O O Si Si O O Si Si O Si O Si O O O O O O Si O O Si Si O Si O O O O O O O O O Si O Si Si Si Si O O O O O O O O Si Si O O O O Si Si O O Si O O O O Si O O Hf O Hf O O O O O O O Hf Hf O Hf O O O O O O O O O O O Hf O Hf O O O Hf Hf O Hf O Hf O O O O Hf O O O O O Hf Hf Hf O Hf O Hf O O O O O Hf Hf O Hf Hf Hf O Hf O Hf O O Al O Tl Tl O Al Tl O O Tl Tl O Tl", "tags": "10011010111001110001011000111001110010000001100101111000100010110011111012112111111111122212211122222221211122212221212122211111222121122221112211111111111111", "positions_angstrom": [[5.633, 1.081, 12.003], [8.084, 5.656, 6.537], [2.458, 1.23, 7.733], [0.517, 1.527, 11.971], [4.089, 6.037, 9.831], [4.621, 7.228, 5.442], [2.481, 3.034, 9.783], [8.967, 0.831, 7.122], [4.542, 10.8, 16.437], [5.828, 8.042, 10.305], [2.838, 3.389, 11.327], [7.81, 8.662, 6.739], [7.625, 8.585, 8.372], [8.474, 6.674, 10.644], [3.161, 6.32, 11.128], [6.648, 9.196, 9.508], [8.011, 5.58, 8.166], [2.859, 3.557, 5.704], [8.404, 7.239, 6.21], [8.266, 6.406, 12.244], [5.014, 1.647, 7.18], [9.082, 7.349, 13.24], [9.748, 2.514, 11.794], [6.356, 9.006, 6.107], [0.539, 3.223, 7.902], [4.599, 8.04, 7.906], [5.781, 2.451, 11.158], [9.206, 4.292, 10.018], [6.641, 6.568, 12.428], [5.016, 5.669, 5.856], [3.93, 6.607, 8.332], [7.261, 10.149, 10.653], [1.217, 7.399, 9.133], [2.561, 4.944, 11.712], [9.648, 1.973, 6.173], [4.716, 5.544, 7.434], [0.837, 0.741, 10.537], [10.43, 6.488, 8.89], [6.643, 5.344, 5.772], [5.637, 10.237, 8.695], [2.336, 6.854, 8.09], [2.965, 3.714, 7.316], [6.07, 1.26, 8.327], [7.173, 3.181, 11.49], [3.175, 10.007, 16.912], [10.417, 3.417, 6.383], [4.815, 8.59, 6.376], [6.773, 10.411, 12.194], [9.85, 0.458, 8.416], [9.664, 9.256, 10.763], [7.866, 0.374, 13.224], [1.907, 2.41, 12.206], [1.886, 7.192, 10.623], [3.967, 4.629, 5.109], [7.546, 1.38, 7.68], [0.984, 8.976, 8.981], [5.633, 7.703, 11.899], [3.644, 0.997, 6.591], [3.87, 9.921, 6.161], [9.304, 4.615, 6.152], [4.439, 3.261, 11.544], [1.226, 3.705, 5.401], [9.04, 5.793, 9.411], [8.725, 3.68, 11.444], [8.76, 9.914, 6.334], [3.258, 1.998, 5.345], [10.428, 10.083, 9.695], [5.914, 9.095, 12.666], [5.786, 2.228, 9.563], [8.735, 4.874, 12.539], [0.239, 0.591, 13.213], [2.073, 2.758, 8.268], [7.981, 6.768, 15.767], [3.446, 10.315, 22.201], [7.802, 5.492, 17.324], [8.728, 8.968, 20.37], [1.694, 9.2, 22.486], [8.33, 6.868, 18.829], [3.55, 9.145, 18.208], [5.31, 1.465, 19.187], [1.838, 3.691, 20.338], [5.419, 6.714, 19.772], [5.054, 3.816, 20.391], [6.745, 4.25, 18.612], [4.789, 5.175, 18.616], [3.596, 7.989, 19.825], [2.344, 9.082, 15.852], [10.445, 1.287, 23.589], [8.693, 5.385, 24.015], [5.192, 5.384, 24.022], [3.147, 6.387, 18.717], [8.696, 2.579, 23.964], [1.697, 10.639, 24.013], [10.203, 1.828, 15.718], [9.562, 4.285, 17.844], [8.625, 3.711, 20.427], [10.444, 10.315, 22.2], [8.693, 10.637, 24.015], [5.194, 7.828, 23.965], [3.446, 6.535, 23.591], [10.441, 2.538, 22.004], [3.446, 1.284, 23.592], [1.691, 7.829, 23.958], [10.797, 8.888, 18.006], [1.69, 2.58, 23.962], [9.178, 11.008, 14.714], [10.255, 7.738, 19.734], [2.404, 11.372, 20.081], [6.945, 1.285, 23.591], [3.447, 5.065, 22.2], [8.693, 3.949, 22.489], [10.449, 1.963, 18.718], [6.94, 5.066, 22.202], [3.446, 2.538, 22.009], [5.195, 10.636, 24.018], [1.004, 10.741, 18.953], [6.939, 7.789, 22.009], [5.746, 5.818, 16.979], [6.942, 10.316, 22.199], [7.841, 3.761, 16.101], [10.444, 7.787, 22.005], [8.693, 9.2, 22.489], [6.943, 6.534, 23.593], [3.474, 2.508, 19.849], [5.213, 9.13, 20.41], [6.833, 2.778, 19.893], [3.636, 3.525, 18.109], [6.227, 10.948, 17.657], [1.697, 5.387, 24.015], [3.446, 7.788, 22.008], [5.198, 2.579, 23.967], [6.695, 9.17, 18.072], [8.696, 7.826, 23.959], [10.445, 3.911, 19.689], [6.918, 8.084, 19.803], [10.445, 5.063, 22.2], [5.194, 9.198, 22.49], [1.696, 3.949, 22.488], [10.445, 6.535, 23.588], [1.554, 8.826, 20.253], [8.983, 2.453, 17.125], [2.026, 11.162, 17.317], [5.193, 3.948, 22.492], [6.943, 2.54, 22.007], [9.818, 9.195, 15.28], [9.323, 7.421, 14.992], [0.31, 5.898, 19.526], [0.786, 8.68, 12.694], [1.562, 5.351, 17.123], [7.628, 0.936, 16.069], [0.738, 8.564, 16.305], [6.065, 3.107, 14.886], [0.36, 6.979, 15.689], [7.756, 1.581, 18.522], [5.645, 7.836, 15.757], [3.258, 10.191, 10.333], [4.096, 7.19, 12.131], [2.527, 2.534, 15.862]]}, "run_times": ["melt and quench of 2 cells with the learned potential PET-MAD, 64 runs (158 atoms): 2,006 to 5,754 s each on 4 vCPUs (AMD EPYC, Intel Xeon).", "r²SCAN relaxation, 123 runs (158 atoms): 98 to 1,261 s each on 16 vCPUs (AMD EPYC, Intel Xeon).", "HSE06 single point, 4 runs (158 atoms): 378 to 661 s each on 16 vCPUs (AMD EPYC, Intel Xeon)."]}